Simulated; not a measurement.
{"formula": "GaSeCl", "space_group": "Pmn2_1", "property": "refractive index and optical absorption", "method": {"name": "r²SCAN+rVV10 by independent particles, moved to HSE06's gap, without excitons, local fields, phonons or spin–orbit coupling", "program": "dft", "known_error": "In our tests on 54 crystals with direct gaps over 1.2 eV, it missed the refractive index measured below the gap by 3% on average, while Abbe numbers were about a quarter too high, and absorption near the edge was often only half the measured."}, "notes": ["Local fields would lower the index and the absorption most for light polarised perpendicular to its layers. In our tests on four layered semiconductors, that index less the one within the layers was 0.2 to 0.6 too high, so a large birefringence may be half the real one, and a small one many times too small or of the wrong sign.", "The onsets share the error of HSE06's gap. In our tests on 150 semiconductors to which it gave 1 to 4 eV, HSE06 missed the measured gap by 0.3 eV on average, and was up to about 1 eV too narrow in ionic ones.", "The remaining notes are on the crystal's structure and ground state.", "The gap in r²SCAN+rVV10 is typically 20 to 30% too narrow, by our tests."], "caution": "Some of these results are doubtful; see the notes after them.", "values": {"refractive_index_at_long_wavelengths": 2.18, "electronic_permittivity": 4.74, "refractive_index_at_589_nm": 2.27, "refractive_index_at_589_nm_by_polarisation": {"along a": 2.33, "along b": 2.2, "along c": 2.27}, "birefringence_at_long_wavelengths": 0.105, "birefringence_at_589_nm": 0.138, "abbe_number": 18, "onset_of_direct_absorption_at_1_per_μm_eV": 3.89, "onset_above_band_gap_eV": 0.05, "onset_of_direct_absorption_at_10_per_μm_eV": 4.23, "direct_absorption_at_589_nm_per_μm": 0, "efficiency_of_an_ideal_solar_cell_0.5_μm_thick_by_direct_absorption_percent": 0.1}, "structure": {"cell": {"a": 3.793, "b": 7.459, "c": 5.437}, "sites": [["Ga", "2a", 0, 0.1253, 0], ["Se", "2a", 0, 0.8438, 0.2223], ["Cl", "2a", 0, 0.358, 0.2338]], "relaxed_in": "r²SCAN+rVV10", "starting_structure": "a calculated one from the Alexandria database"}, "ground_state": {"method": "r²SCAN+rVV10", "program": "dft", "energy_above_hull_meV_per_atom": 0, "magnetic_order": "none"}, "notes_on_the_results": {"notes": ["Every transition is moved up by 0.62 eV, which makes the least direct gap 3.88 eV, as in HSE06. The band gap in HSE06 is 3.84 eV, and without phonons nothing is absorbed between the two.", "The transition across r²SCAN+rVV10's least direct gap, at Γ, is allowed: its Kane energy 2|p|²/m is 6.65 eV, as a mean over polarisations (14 along a, 5.6 along b and 0.00 along c). That is summed over the 2 transitions within about 0.03 eV of the lowest. Another strong transition lies only 0.11 eV higher, and isn't counted.", "Some polarisation reaches 1 per μm at 3.88 eV, and at 3.98 eV all of them do, a spread of 0.11 eV. By axis, it is first reached at 3.88 eV along a, 3.90 eV along b and 3.98 eV along c.", "Up to 11 eV, the mean ε₂, smoothed by 0.1 eV, has peaks of 6.4 at 5.5 eV, 8.0 at 6.6 eV, 7.5 at 7.2 eV and 6.6 at 8.4 eV.", "Spin–orbit coupling, which is left out, narrows the band gap by 0.08 eV, and may move the onsets by as much."]}, "run_times": {"this_property": ["HSE06 single point with band energies (6 atoms, 32 k-points, bands at 1 k-point): 9 s on 16 vCPUs (AMD EPYC).", "r²SCAN+rVV10 single point with independent-particle optics (6 atoms, 108 k-points, 65 bands, k·p interpolation between the k-points): 28 s on 4 vCPUs (AMD EPYC).", "r²SCAN+rVV10 single point with independent-particle optics (6 atoms, 108 k-points, 1 k-point for the optics, 13 empty bands): 18 s on 4 vCPUs (AMD EPYC).", "Together these used 5.5 vCPU-minutes."]}}